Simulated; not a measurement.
{"title": "H* + H* → H₂(g), at neighbouring atoms of two dimers in one row (Si–H and Si–H) on Si(001)-2×1, with one Ga atom as the first atom's partner in its dimer", "sort": "recombinative desorption", "process": "epitaxy on Si from the vapour, or its doping, pretreatment or contamination", "equation": "H* + H* → H₂(g)", "surface": "Si(001)-2×1, with one Ga atom as the first atom's partner in its dimer: rows of dimers, eight to a cell. It is clean but for the reacting site. The site is neighbouring atoms of two dimers in one row (Si and Si), which each bear H. In the equation, * marks a group on the surface.", "series": [{"series": "recombinative desorption, as a guest atom changes (reaction: H* + H* → H₂(g); crystal: Si; face: (001)-2×1; cover of the other sites: none; at neighbouring atoms of two dimers in one row (Si–H and Si–H))", "what_changes": "a guest atom", "here": "with one Ga atom as the first atom's partner in its dimer"}, {"series": "recombinative desorption, as the reaction changes (crystal: Si; face: (001)-2×1; cover of the other sites: none; site: neighbouring atoms of two dimers in one row; a guest atom: with one Ga atom as the first atom's partner in its dimer)", "what_changes": "the reaction", "here": "H* + H* → H₂(g), at neighbouring atoms of two dimers in one row (Si–H and Si–H)"}, {"series": "recombinative desorption, as the crystal changes (reaction: H* + H* → H₂(g); face: (001)-2×1; cover of the other sites: none; site: neighbouring atoms of two dimers in one row; a guest atom: with one Ga atom as the first atom's partner in its dimer)", "what_changes": "the crystal", "here": "Si, at neighbouring atoms of two dimers in one row (Si–H and Si–H)"}, {"series": "recombinative desorption, as the cover of the other sites changes (reaction: H* + H* → H₂(g); crystal: Si; face: (001)-2×1; a guest atom: with one Ga atom as the first atom's partner in its dimer; at neighbouring atoms of two dimers in one row (Si–H and Si–H))", "what_changes": "the cover of the other sites", "here": "none"}], "method": {"slab": "The slab has 7 atomic layers, and was built at the bulk's r²SCAN+rVV10 lattice constants. Its lowest two layers are held, as is the underside's ending of H. The top's reconstruction and cover were chosen, and weren't tested against others. For this record DFT relaxed all but the 64 held atoms of the slab's 146 (GaSi₁₁₁H₃₄), in a periodic cell of 15.37 by 15.37 Å at 90° (2.36 nm²) that is 22.5 Å high.", "dft": "Plane-wave PAW DFT in our DFT code, with a cutoff of 510 eV (around which the plane waves fade out), the single k-point (0.25, 0.25), Gaussian smearing of 0.02 eV and a dipole correction. Each gas is one molecule in a box, at the same cutoff. Structures were converged on r²SCAN+rVV10's own forces, to 0.03 eV/Å unless a doubt says otherwise, by our optimiser, in which a learned potential only chooses the next point. Each energy is then a single point with a search for lower electronic states, magnetic ones included. The values in HSE06-D3(BJ), rev-vdW-DF2 and RPBE are such single points on r²SCAN+rVV10's structures, and not those methods' own minima or saddles. RPBE has no dispersion term, so can put a state that dispersion binds, as it does a large adsorbed molecule, far too high.", "search": "Paths were searched with the potential PET-MAD (PET-MAD-S 1.6, learned from r²SCAN without spin), with D3(BJ) added. From 1 choice of reacting atoms it relaxed 96 poses with the bonds half made, tried to climb from 2 of them to saddles, and drove the bonds from 10 other starts, and found 12 paths, repeats included. One of the lowest paths was then tried in DFT. Each saddle has a negative curvature in DFT, and was followed down on both sides. A lower path, or another reaction altogether, may exist.", "zero_point_terms": "They are harmonic, from the vibrations of 9 atoms at and around the reacting bonds, with all the others held. Each is for r²SCAN+rVV10's own states, and needn't suit a method whose value is between others.", "warnings": "The optimiser's points go through the program's interface for dynamics, which can warn of a trajectory's energy whenever the search jumps to an unrelated structure. A real change of electronic state at a given structure shows against its single point, and is then listed as a doubt."}, "known_errors": ["This sort of step missed our check against measurements. Against 6 measured barriers to the desorption of H₂ from Si, Ge and diamond, and of HCl and HBr from Ge, with zero-point terms added and the lowest of our mechanisms for each, r²SCAN+rVV10 was off by 0.33 eV on average (15% of their mean size), and too high in 4. On the same structures the error was 0.34 eV (15%) in HSE06-D3(BJ), 0.43 eV (19%) in rev-vdW-DF2, 0.49 eV (21%) in RPBE. Of 8 differences over 0.3 eV between those cases, r²SCAN+rVV10 had the right sign in 8, and was off by 0.63 eV (39%) on average. Most of the references rest on desorption peaks with an assumed prefactor, and are uncertain by about 15%. The largest misses, on diamond, are each for one mechanism. ", "In 94 random steps of this kind, a second search with two to four times the tries found a path more than 0.1 eV lower, or one with no barrier, in 6, where barriers averaged 1.0 eV. Six slower ones hadn't ended, and neither search can find a mechanism that wasn't among its routes.", "On our structures, mostly of non-metals, VASP's single points repeated 133 of r²SCAN+rVV10's barriers to 0.008 eV on average (1% of their mean size), and 159 reaction energies to 0.012 eV (1%). A finer k-mesh moved such values by under 0.01 eV on average (under 1%), and by 0.17 eV at most.", "Energies are electronic ones, extrapolated to no smearing, with no zero-point, thermal or entropy terms and no spin–orbit coupling. They hold for this slab and coverage, and the slab's size wasn't varied for this case."], "doubts": ["Some of these results are doubtful; see the notes after them."], "reacting_bonds": {"site_and_mechanism": "the two groups join and leave", "bonds_to_form": ["H145–H146"], "bonds_to_break": ["Si11–H145", "Si15–H146"]}, "outcome": "One saddle was found on the path.", "values": [{"quantity": "barrier", "definition": "The energy of the saddle less that of the surface before the step.", "eV": {"r²SCAN+rVV10": 2.24, "HSE06-D3(BJ)": 2.22, "rev-vdW-DF2": 1.98, "RPBE": 2.03}, "agreement": "The slab's 3 methods with dispersion span 0.26 eV, or 12% of r²SCAN+rVV10's value.", "zero_point_term_to_add_eV": {"r²SCAN+rVV10": -0.09}}, {"quantity": "reverse barrier", "definition": "The energy of the saddle less that of the path's end.", "eV": {"r²SCAN+rVV10": 0.1, "HSE06-D3(BJ)": 0.09, "rev-vdW-DF2": 0.02, "RPBE": 0.1}, "agreement": "The slab's 3 methods with dispersion span 0.08 eV.", "zero_point_term_to_add_eV": {"r²SCAN+rVV10": 0.02}}, {"quantity": "reaction energy", "definition": "The energy of the products apart less that of the surface before the step. It's negative where the step releases energy. The surface after is the lowest of 3 relaxed forms.", "eV": {"r²SCAN+rVV10": 2.09, "HSE06-D3(BJ)": 2.06, "rev-vdW-DF2": 1.8, "RPBE": 1.68}}, {"quantity": "reaction energy before anything leaves", "definition": "The energy of the path's end less that of the surface before the step.", "eV": {"r²SCAN+rVV10": 2.15, "HSE06-D3(BJ)": 2.13, "rev-vdW-DF2": 1.96}, "zero_point_term_to_add_eV": {"r²SCAN+rVV10": -0.12}}, {"quantity": "desorption energy of what leaves", "definition": "The energy of the products apart less that of the path's end. It includes the surface's relaxation afterwards, and no barrier to it was searched for.", "eV": {"r²SCAN+rVV10": -0.06, "HSE06-D3(BJ)": -0.07}, "zero_point_term_to_add_eV": {"r²SCAN+rVV10": -0.04}}], "rate_constants": {"about": "log₁₀ of rates in s⁻¹ over one saddle at one site, by harmonic transition-state theory. Each takes its method's energies, and r²SCAN+rVV10's quantum vibrations of the atoms that the zero-point terms cover, with those under 50 cm⁻¹ raised to that. The spread is that of the methods with dispersion. It isn't the whole error, since tunnelling, other paths, anharmonic motion and the other atoms' entropy are left out. None is given where a barrier is too low for the theory, or from a molecule that the method binds by under 3kT. They haven't been checked against measurements, and aren't rates of growth or etching.", "tables": [{"of": "From the surface before the step over the saddle.", "rates": [{"celsius": 400, "log10_per_second": {"r²SCAN+rVV10": -2.5, "HSE06-D3(BJ)": -2.3, "rev-vdW-DF2": -0.5, "RPBE": -0.9}, "spread_in_decades": 2.0}, {"celsius": 600, "log10_per_second": {"r²SCAN+rVV10": 1.3, "HSE06-D3(BJ)": 1.5, "rev-vdW-DF2": 2.9, "RPBE": 2.6}, "spread_in_decades": 1.6}, {"celsius": 800, "log10_per_second": {"r²SCAN+rVV10": 3.7, "HSE06-D3(BJ)": 3.8, "rev-vdW-DF2": 5.0, "RPBE": 4.8}, "spread_in_decades": 1.3}, {"celsius": 1000, "log10_per_second": {"r²SCAN+rVV10": 5.4, "HSE06-D3(BJ)": 5.5, "rev-vdW-DF2": 6.4, "RPBE": 6.2}, "spread_in_decades": 1.0}]}]}, "notes": ["HSE06-D3(BJ)'s values are less sure, since the program warned of the surface before the step, the saddle, the path's end and the surface after the step (dispersion reference change)."], "states": {"about": "All of these are r²SCAN+rVV10's, unless a key names another method. An atom's number is its place in the cell, and a bonded neighbour is any atom within about 1.3 times the sum of the covalent radii, which at a saddle can be a mere contact. Energies count from the surface before the step, with any arriving gas far away. An imaginary wavenumber is from DFT's curvature along a direction that the optimiser's model gave, so its size is a lower limit. Stiff vibrations are the harmonic ones above 1300 cm⁻¹, of the atoms around the reacting bonds alone. Bader's charges are left out where their basins were doubtful, and on a slab with covalent bonds between like atoms, where their signs can mislead. Löwdin's are on another scale, and are too positive by the electrons that their orbitals miss, as their mean shows. Atoms' moments are Hirshfeld's. A slab's gap and edges are those of the whole thin slab at its k-points, surface states and underside included, so they aren't the material's own. Those points omit Γ, so they can overstate even the slab's gap, and serve only to compare states. Where a molecule has no bound empty level, its LUMO is a state of its box. The dipole is the whole cell's, and is positive where its positive end is on top.", "in_order": [{"state": "the surface before the step", "is": "a minimum", "energy_eV": 0.0, "lengths_Å": {"H145–H146": 3.88, "Si11–H145": 1.49, "Si15–H146": 1.49}, "stiff_vibrations_per_cm": [2168, 2174], "bonded_neighbours_Å": {"Si11": "H145 1.49, Si27 2.35, Si23 2.35, Ga12 2.42", "Si15": "H146 1.49, Si31 2.36, Si27 2.36, Si16 2.39", "H145": "Si11 1.49", "H146": "Si15 1.49"}, "loewdin_charges_e": {"Si11": 0.13, "Si15": 0.17, "H145": -0.03, "H146": -0.04, "mean of all atoms": 0.04}, "moments_muB": {"cell": 1.0, "Si16": 0.57}, "gap_eV": {"r²SCAN+rVV10": 0.54, "HSE06-D3(BJ)": 0.9}, "band_edges_from_the_vacuum_eV": {"r²SCAN+rVV10": {"highest_filled": -5.13, "lowest_empty": -4.58}, "HSE06-D3(BJ)": {"highest_filled": -5.27, "lowest_empty": -4.37}}, "dipole_e_Å": -0.14}, {"state": "the path's start", "is": "a minimum", "energy_eV": 0.0, "lengths_Å": {"H145–H146": 3.89, "Si11–H145": 1.49, "Si15–H146": 1.49}}, {"state": "the saddle", "is": "a saddle", "energy_eV": 2.24, "lengths_Å": {"H145–H146": 0.81, "Si11–H145": 2.24, "Si15–H146": 2.21}, "angles_deg": {"Si11–H145–H146": 132, "Si15–H146–H145": 130}, "imaginary_wavenumber_per_cm": 248, "stiff_vibrations_per_cm": [3056], "bonded_neighbours_Å": {"Si11": "Si27 2.32, Si23 2.37, Ga12 2.41", "Si15": "Si27 2.33, Si16 2.35, Si31 2.35", "H145": "H146 0.81", "H146": "H145 0.81"}, "loewdin_charges_e": {"Si11": -0.03, "Si15": 0.08, "H145": 0.03, "H146": 0.01, "mean of all atoms": 0.04}, "moments_muB": {"cell": 1.0, "Si16": 0.52, "Si11": 0.17}, "gap_eV": {"r²SCAN+rVV10": 0.53, "HSE06-D3(BJ)": 0.88}, "dipole_e_Å": -0.18}, {"state": "the path's end", "is": "a minimum", "energy_eV": 2.15, "lengths_Å": {"H145–H146": 0.74, "Si11–H145": 3.42, "Si15–H146": 3.35}, "stiff_vibrations_per_cm": [4376], "bonded_neighbours_Å": {"Si11": "Si27 2.33, Si23 2.34, Ga12 2.40", "Si15": "Si16 2.31, Si31 2.33, Si27 2.34", "H145": "H146 0.74", "H146": "H145 0.74"}, "loewdin_charges_e": {"Si11": 0.02, "Si15": 0.03, "H145": 0.04, "H146": 0.03, "mean of all atoms": 0.04}, "moments_muB": {"cell": 1.0, "Si11": 0.53, "Si16": 0.46, "Si15": -0.41}, "gap_eV": {"r²SCAN+rVV10": 0.51, "HSE06-D3(BJ)": 0.84}, "dipole_e_Å": -0.17}, {"state": "the surface after the step", "is": "a minimum", "bonded_neighbours_Å": {"Si11": "Si27 2.34, Si23 2.34, Ga12 2.39", "Si15": "Si16 2.33, Si31 2.38, Si27 2.39"}, "loewdin_charges_e": {"Si11": 0.03, "Si15": -0.13, "mean of all atoms": 0.04}, "moments_muB": {"cell": 1.0, "Si11": 0.57}, "gap_eV": {"r²SCAN+rVV10": 0.56, "HSE06-D3(BJ)": 0.92}, "band_edges_from_the_vacuum_eV": {"r²SCAN+rVV10": {"highest_filled": -5.21, "lowest_empty": -4.65}, "HSE06-D3(BJ)": {"highest_filled": -5.36, "lowest_empty": -4.44}}, "dipole_e_Å": -0.23}, {"state": "the leaving gas", "is": "a molecule of H₂", "lengths_Å": {"H145–H146": 0.74}, "stiff_vibrations_per_cm": [4432], "bonded_neighbours_Å": {"H145": "H146 0.74", "H146": "H145 0.74"}, "loewdin_charges_e": {"H145": 0.04, "H146": 0.04, "mean of all atoms": 0.04}, "homo_lumo_gap_eV": {"r²SCAN+rVV10": 10.91, "HSE06-D3(BJ)": 11.49}}]}, "structures": {"about": "Positions in Å of the reacting groups and the atoms that hold them, with the vacuum along +z. The slab is periodic in its plane, so two bonded atoms may be printed a cell apart. The minima and saddles are r²SCAN+rVV10's.", "the path's start": "Si11 8.20 7.67 15.04; Ga12 10.61 7.69 14.74; Si15 8.42 11.53 14.99; Si16 10.81 11.59 14.92; Si23 7.77 5.71 13.81; Si27 7.76 9.61 13.79; Si31 7.78 13.43 13.75; H145 7.67 7.69 16.43; H146 7.88 11.57 16.38", "the saddle": "Si11 8.19 7.72 15.08; Ga12 10.57 7.71 14.72; Si15 8.46 11.44 14.84; Si16 10.81 11.58 14.87; Si23 7.76 5.73 13.86; Si27 7.75 9.54 13.71; Si31 7.77 13.42 13.79; H145 8.02 9.33 16.63; H146 8.08 10.14 16.59", "the path's end": "Si11 8.22 7.64 15.02; Ga12 10.60 7.67 14.74; Si15 8.47 11.53 14.86; Si16 10.77 11.59 14.84; Si23 7.76 5.69 13.81; Si27 7.73 9.57 13.80; Si31 7.78 13.46 13.75; H145 6.89 9.40 17.63; H146 7.01 10.13 17.53"}, "notes_on_the_results": {"doubts": ["In at least one state a bare dimer is flat, with opposed spins, where the clean face's are buckled. ", "The products apart lie below the path's end, so the surface or the molecule has rearranged, and the desorption energy is no plain binding energy."]}, "run_times": ["relaxations with the learned potential PET-MAD and D3(BJ) (146 atoms): 55 s on 8 vCPUs (Intel Xeon).", "r²SCAN+rVV10 relaxation in our DFT code, with the learned potential PET-MAD choosing the steps, 6 runs (144 to 146 atoms): 273 to 687 s each on 16 vCPUs (AMD EPYC, Intel Xeon).", "r²SCAN+rVV10 single point in our DFT code, with a search for lower electronic states, 9 runs (144 to 146 atoms): 120 to 395 s each on 16 vCPUs (AMD EPYC, Intel Xeon).", "search for the step's paths with the learned potential PET-MAD and D3(BJ) (146 atoms): 630 s on 16 vCPUs (Intel Xeon).", "r²SCAN+rVV10 search for saddles and their ends in our DFT code, with the learned potential PET-MAD choosing the steps (146 atoms): 1,833 s on 16 vCPUs (AMD EPYC).", "r²SCAN+rVV10 relaxation of a molecule in our DFT code, with the learned potential PET-MAD choosing the steps (2 atoms): 29 s on 8 vCPUs (AMD EPYC).", "r²SCAN+rVV10 single point of a molecule in our DFT code, with a search for lower electronic states (2 atoms): 50 s on 8 vCPUs (Intel Xeon).", "rev-vdW-DF2 single point of a molecule in our DFT code, with a search for lower electronic states (2 atoms): 13 s on 8 vCPUs (AMD EPYC).", "RPBE single point of a molecule in our DFT code, with a search for lower electronic states (2 atoms): 7 s on 8 vCPUs (AMD EPYC).", "HSE06-D3(BJ) single point of a molecule in our DFT code, with a search for lower electronic states (2 atoms): 11 s on 8 vCPUs (AMD EPYC).", "rev-vdW-DF2 single point in our DFT code, with a search for lower electronic states (146 atoms): 150 s on 16 vCPUs (AMD EPYC).", "RPBE single point in our DFT code, with a search for lower electronic states (146 atoms): 90 s on 16 vCPUs (AMD EPYC).", "HSE06-D3(BJ) single point in our DFT code, with a search for lower electronic states (146 atoms): 24 s on one H200.", "rev-vdW-DF2 single points on 3 structures in our DFT code, with a search for lower electronic states (146 atoms): 510 s on 16 vCPUs (AMD EPYC).", "RPBE single points on 3 structures in our DFT code, with a search for lower electronic states (146 atoms): 486 s on 16 vCPUs (AMD EPYC).", "HSE06-D3(BJ) single points on 3 structures in our DFT code, with a search for lower electronic states (146 atoms): 71 s on one H200.", "r²SCAN+rVV10 force constants by finite differences in our DFT code, 4 runs (144 to 146 atoms): 1,277 to 2,044 s each on 16 vCPUs (AMD EPYC).", "r²SCAN+rVV10 force constants by finite differences in our DFT code (2 atoms): 29 s on 8 vCPUs (AMD EPYC)."]}